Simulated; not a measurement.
{"formula": "CoSb3", "space_group": "Im-3", "property": "the elastic constants, and the bulk, shear and Young's moduli", "method": {"name": "small strains, starting from the crystal as relaxed in r²SCAN", "program": "our DFT code", "run_in": "r²SCAN", "as_run": ["Our DFT code strained the relaxed crystal, in r²SCAN."], "in_general": "The cell is strained slightly along each independent direction, its atoms are relaxed, and the elastic constants are read from the stresses, in the ground state's own method and magnetic order. The moduli are Hill's means for a dense polycrystal at 0 K. They say how a perfect crystal gives at first, and nothing of when it yields or breaks. Our DFT code, VASP or ABINIT gives the forces and stresses, and our own scripts fit the constants to them. Outside our DFT code they also relax the atoms, and they correct VASP's stress for its cutoff."}, "notes": ["Our DFT code strained the relaxed crystal, in r²SCAN."], "values": {"bulk_modulus_in_GPa": 92, "shear_modulus_in_GPa": 66, "Young's_modulus_in_GPa": 160}, "structure": {"cell": {"a": 9.056}, "sites": [["Co", "8c", 0.25, 0.25, 0.25], ["Sb", "24g", 0, 0.1586, 0.334]], "relaxed_in": "r²SCAN", "starting_structure": "a measured one from the Crystallography Open Database"}, "notes_on_the_results": {"notes": ["Elastic constants in GPa (atoms relaxed under strains of about 1%): C₁₁ = 201, C₁₂ = 37.8, C₄₄ = 57.3.", "A polycrystal, by Hill's mean: bulk modulus 92.1 GPa, shear modulus 65.9 GPa, Young's modulus 160 GPa, Poisson's ratio 0.21."]}, "run_times": {"this_calculation": ["Our DFT code, r²SCAN relaxation in a fixed cell for the elastic constants, 2 runs (16 atoms, 9×9×9 k-mesh, 4 steps): 5.5 to 6.8 min each on 16 vCPUs (Intel Xeon)."]}}